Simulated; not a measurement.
{"formula": "CsTl2FeF6", "space_group": "P2_1/c", "property": "electric field gradients and quadrupole couplings", "method": {"name": "r²SCAN+U (U = 2.5 eV on Fe)", "program": "dft", "known_error": "In our tests on 74 crystals, none a known magnet or with a U, 83 quadrupole couplings lay typically 10% from the measured ones, but small ones can be far off, and in four salts with nearly degenerate d orbitals Fe's Mössbauer splittings were mostly 1.6 to 3 times too large."}, "notes": ["The gradients are for atoms at rest. Vzz is the tensor's principal value of largest size. A coupling is the size of eQVzz/h, for the isotope's tabulated quadrupole moment Q (Stone, IAEA, INDC(NDS)-0833, 2021). A site's number counts its element's sites in the structure's order.", "Spin–orbit coupling is left out, which can move the gradients at and beside Tl. In our tests it moved some heavy elements' by next to nothing, and Bi's in Bi₂Se₃ by over half.", "We haven't compared a gradient at Tl with measurement, so the known error doesn't cover it.", "The gradients are those of the magnetic state, whose order, uneven filling of the orbitals or slight distortion can give a site a gradient or an asymmetry that the structure's symmetry forbids. Where it makes a site's atoms differ, the largest is given. An NQR line leaves out the hyperfine field of that order, which would split it.", "The remaining notes are on the crystal's structure and ground state.", "In our tests on five chlorides and bromides, the gap in r²SCAN with a U was up to 1.5 eV too narrow. We have tested no fluoride, whose gap may be several eV too narrow.", "r²SCAN+U can choose the wrong magnetic order, or give one to a crystal that really has none."], "caution": "The crystal's structure or ground state is in some doubt; see the notes after the results.", "structure": {"cell": {"a": 5.995, "b": 7.135, "c": 11.059, "beta": 123.4}, "sites": [["Cs", "2a", 0, 0, 0], ["Tl", "4e", 0.2196, 0.0307, 0.7296], ["Fe", "2d", 0.5, 0, 0.5], ["F", "4e", 0.213, 0.1351, 0.4981], ["F", "4e", 0.2521, 0.7085, 0.9077], ["F", "4e", 0.3835, 0.1002, 0.3101]], "relaxed_in": "r²SCAN+U (U = 2.5 eV on Fe)", "starting_structure": "a calculated one from the Alexandria database"}, "values": {"sites": {"Cs": {"Vzz_1e21_V_per_m2": -11.5, "asymmetry": 0.33, "Vzz_axis": "at 38° to its shortest bond (to F)", "isotope": "133Cs", "quadrupole_coupling_size_MHz": 0.956, "highest_NQR_line_MHz": 0.203}, "Tl": {"Vzz_1e21_V_per_m2": -4.09, "asymmetry": 0.44}, "Fe": {"Vzz_1e21_V_per_m2": 1.55, "asymmetry": 0.37}, "F1": {"Vzz_1e21_V_per_m2": 4.96, "asymmetry": 0.38}, "F2": {"Vzz_1e21_V_per_m2": 5.67, "asymmetry": 0.39}, "F3": {"Vzz_1e21_V_per_m2": 5.66, "asymmetry": 0.32}}}, "ground_state": {"method": "r²SCAN+U", "program": "dft", "energy_above_hull_meV_per_atom": 24, "magnetic_order": "antiferromagnetic", "kind_of_order_is_decided_in_this_method": false}, "notes_on_the_results": {"notes": ["The remaining notes are on the crystal's structure and ground state.", "The magnetic order is undecided, since the lowest states are too close to rank with confidence."]}, "run_times": {"this_property": ["r²SCAN+U single point with electric field gradients (20 atoms, 96 k-points, spin-polarised): 59 s on 16 vCPUs (Intel Xeon)."]}}